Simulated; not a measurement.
{"formula": "C6H12CoN8O8", "space_group": "P-1", "property": "effective masses", "method": {"name": "r²SCAN+rVV10 without spin–orbit coupling or phonons, as the bare bands' conductivity masses, averaged over each edge's carriers at 300 K", "program": "The DFT code and BoltzTraP2 26.3.1", "known_error": "We have no test on magnets or on bands as narrow as its electrons' and holes', whose masses depend strongly on the functional, and whose real carriers often hop as small polarons."}, "notes": ["A carrier's mass is the harmonic mean over directions.", "The distance to the next band is the least at one k-point, among the states within 0.1 eV of the edge.", "The moments are held in their order, which a real crystal may have lost at 300 K. Another order, even of nearly the same energy, can halve or double a heavy mass.", "Values are capped at 50 mₑ. A heavier mass is only rough, and the interpolation's noise can make it far too light.", "The remaining notes are on the crystal's structure and ground state.", "Without a U, the gap in r²SCAN+rVV10 of a compound with moments on an open d shell can be several times too narrow.", "r²SCAN+rVV10 can choose the wrong magnetic order, or give one to a crystal that really has none."], "caution": "Some of these results are doubtful; see the notes after them.", "structure": {"cell": {"a": 6.598, "b": 7.004, "c": 8.261, "alpha": 108.37, "beta": 89.71, "gamma": 106.28}, "sites": [["Co", "1a", 0, 0, 0], ["C", "2i", 0.128, 0.6764, 0.11], ["C", "2i", 0.1291, 0.4805, 0.1137], ["C", "2i", 0.13, 0.1963, 0.403], ["O", "2i", 0.3028, 0.5833, 0.5344], ["O", "2i", 0.3206, 0.0825, 0.997], ["O", "2i", 0.3865, 0.5402, 0.7735], ["O", "2i", 0.4424, 0.0219, 0.6878], ["N", "2i", 0.0008, 0.3041, 0.0039], ["N", "2i", 0.0475, 0.1176, 0.2641], ["N", "2i", 0.2146, 0.2602, 0.561], ["N", "2i", 0.3045, 0.4704, 0.6246], ["H", "2i", 0.234, 0.8184, 0.1985], ["H", "2i", 0.2339, 0.4662, 0.2067], ["H", "2i", 0.3585, 0.0873, 0.6378], ["H", "2i", 0.3775, 0.0628, 0.8826], ["H", "2i", 0.3882, 0.8707, 0.6288], ["H", "2i", 0.4216, 0.1989, 0.082]], "relaxed_in": "r²SCAN+rVV10", "starting_structure": "a measured one from the Crystallography Open Database"}, "values": {"electron_mass_mₑ": "over 50", "electron_masses_by_direction_mₑ": {"at 13° from b": 36, "at 16° from [111]": "over 50", "at 8° from [10−1]": "over 50"}, "electron_density_of_states_mass_mₑ": 12, "effective_density_of_conduction_states_at_300_K_per_cm3": 1e+21, "distance_to_the_next_conduction_band_of_its_spin_eV": 0.43, "hole_mass_mₑ": "over 50", "hole_masses_by_direction_mₑ": {"at 2° from [011]": "over 50", "at 18° from [110]": "over 50", "at 20° from [1−11]": "over 50"}, "hole_density_of_states_mass_mₑ": 19, "effective_density_of_valence_states_at_300_K_per_cm3": 2e+21, "distance_to_the_next_valence_band_of_its_spin_eV": 0.1}, "ground_state": {"method": "r²SCAN+rVV10", "program": "dft", "energy_above_hull_meV_per_atom": 386, "magnetic_order": "antiferromagnetic"}, "notes_on_the_results": {"notes": ["Electrons: 35.9 mₑ at 13° from b, 60 at 16° from [111] and 150 at 8° from [10−1], with a harmonic mean of 58. Their density-of-states mass, with all bands and valleys, is 11.8 mₑ. At the edge's own wavevector, the next band of its spin lies 0.59 eV higher. Among the states within 0.1 eV of the edge, that vertical distance falls to about 0.43 eV.", "Holes: 120 mₑ at 2° from [011], 920 at 18° from [110] and 2000 at 20° from [1−11], with a harmonic mean of 300. Their density-of-states mass, with all bands and valleys, is 18.5 mₑ. At the edge's own wavevector, the next band of its spin lies 0.12 eV lower. Among the states within 0.1 eV of the edge, that vertical distance falls to about 0.10 eV.", "The gap of these bands, 1.60 eV, is well under HSE06's, 3.80, but HSE06 can overstate the gaps of such compounds, so either may be the nearer.", "The magnetic cell is twice as large as the crystal's primitive cell. That folds the bands, so the next band can be the same one, brought from another wavevector.", "The remaining notes are on the crystal's structure and ground state.", "Its volume ends 6% smaller than in the measured structure from which it began. The calculation leaves out thermal and zero-point expansion."]}, "run_times": {"this_property": ["r²SCAN+rVV10 single point with band energies, 4 runs (70 atoms, 72 k-points, spin-polarised): from 95 s (bands at 40 k-points) to 3.6 min (bands at 320 k-points) on 16 vCPUs (AMD EPYC), summing to 10 min.", "BoltzTraP2, band interpolation and Boltzmann transport (70 atoms, 10 bands, 51 irreducible k-points): 3 s on 4 vCPUs (Intel Xeon).", "Together these used 2.8 vCPU-hours."]}}